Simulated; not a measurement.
{"formula": "Zr6AuZn5", "space_group": "Immm", "property": "Mössbauer parameters", "of": {"nucleus": "197Au"}, "method": {"name": "r²SCAN", "program": "dft", "known_error": "Those of linear gold(I) were 11 to 38% too small, and those of square-planar gold(III) up to 1.9 mm/s off, most of all where the measured one is near zero."}, "notes": ["Spin–orbit coupling is left out, which can move the gradients at and beside Au. In our tests it moved some heavy elements' by next to nothing, and Bi's in Bi₂Se₃ by over half.", "The line was fitted to shifts from −1.47 to +2.45 mm/s, so one outside that range may be further off."], "structure": {"cell": {"a": 4.747, "b": 6.642, "c": 14.226}, "sites": [["Zr", "4g", 0, 0.2559, 0], ["Zr", "8l", 0, 0.2473, 0.3314], ["Au", "2b", 0, 0.5, 0.5], ["Zn", "2c", 0.5, 0.5, 0], ["Zn", "4i", 0, 0, 0.1654], ["Zn", "4j", 0.5, 0, 0.3326]], "relaxed_in": "r²SCAN", "starting_structure": "a calculated one from the Alexandria database"}, "values": {"sites": {"Au": {"isomer_shift_mm_per_s": null, "quadrupole_splitting_mm_per_s": 0.07, "Vzz_1e21_V_per_m2": 0.62, "asymmetry": 0.68, "Vzz_axis": "along c"}}}, "ground_state": {"method": "r²SCAN", "program": "dft", "energy_above_hull_meV_per_atom": 40, "magnetic_order": "none"}, "notes_on_the_results": {"notes": ["The parameters are for atoms at rest. Velocities are for the γ ray of 77.3 keV. The splitting has the sign of eQVzz, for the ground level's tabulated quadrupole moment Q of +547 mb (Stone, IAEA, INDC(NDS)-0833, 2021).", "At Au the isomer shift comes out as +5.04 mm/s.", "At Au, a coarser mesh of k-points changes the quadrupole splitting by 0.01 mm/s.", "By Löwdin's projections in the DFT code, Au's d orbitals hold 9.53 electrons, and dxy + dx²−y² − (dxz + dyz)/2 − dz² is 0.00, with z along the axis of Vzz. These counts move charge from anions to cations, so they compare only between sites with like neighbours, and to about 0.03 electron. A positive imbalance makes Vzz more positive, but uneven p orbitals, which aren't counted, often outweigh it.", "The isomer shift is against a source in Pt, from the density at the nucleus by a straight line that is fitted to the measured shifts of 12 sites. It misses those by nearly a fifth of their range, so the shift isn't given as a value."]}, "run_times": {"this_property": ["r²SCAN single point with electric field gradients (12 atoms, 1,024 k-points): 2.0 min on 4 vCPUs (Intel Xeon).", "r²SCAN single point with electric field gradients on a coarser k-mesh as a check (12 atoms, 432 k-points): 66 s on 4 vCPUs (Intel Xeon).", "r²SCAN single point (12 atoms, 432 k-points): 16 s on 16 vCPUs (AMD EPYC).", "Together these used 17 vCPU-minutes."]}}